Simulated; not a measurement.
{"formula": "Sc3Zr", "space_group": "P6_3/mmc", "property": "orbital make-up of the electronic states", "method": {"name": "r²SCAN, with Löwdin's projections of the states", "program": "our DFT code", "known_error": "In our tests on 61 crystals, our DFT code and VASP agreed within 0.05 eV on a centre and 1 point on a share nine times in ten, but another choice of orbitals often changes a share by 10 to 60% of itself, and typically moves a centre by 0.1 eV, or by 0.3 for an early metal's d and 0.7 for a metal's p."}, "notes": ["Our DFT code projects the states on free atoms' orbitals, made orthogonal by Löwdin's method, and our own script averages over energy, so counts and shares are approximate.", "A shell's centre is the mean energy of the middle 80% of its filled states, over all its element's atoms, and its marks are the means around their 10% and 90% points. Its count includes its share of the bonds, so a formally empty shell has one too.", "Energies are from the Fermi level, and states are counted down to −17 eV. A shell may have gaps between its marks, so its centre is a mean and needn't be a level. Weight in a distant band can pull a mark far out, and the centre too.", "Densities of states are of both spins, and are converged to about 5%, except beside narrow peaks and in dips. Those at the Fermi level are averaged over about 0.1 eV, so beside a steep edge they take in its tail.", "The rest of the states lies in shells that aren't named, such as most elements' outer s, or in no orbital, as between the atoms. Most metals' empty p shells aren't projected on, so their neighbours' counts and shares take in part of that weight.", "The d shell of Sc is wide enough to take in part of the neighbours' states, so its weight in the filled states and at the Fermi level can be too high.", "The remaining notes are on the crystal's structure and ground state.", "r²SCAN can give a metal moments that are too large, or that the real one lacks, and can choose the wrong order."], "structure": {"cell": {"a": 6.57, "c": 5.198}, "sites": [["Sc", "6h", 0.8327, 0.6654, 0.25], ["Zr", "2c", "1/3", "2/3", 0.25]], "relaxed_in": "r²SCAN", "starting_structure": "a calculated one from the Alexandria database"}, "values": {"filled_shells": {"Sc 3d": {"electrons_per_atom": 1.8, "centre_eV": -0.94, "lower_mark_eV": -2.1, "upper_mark_eV": -0.2}, "Zr 4d": {"electrons_per_atom": 3.3, "centre_eV": -1.05, "lower_mark_eV": -2.2, "upper_mark_eV": -0.2}}, "states_at_the_fermi_level_per_eV_per_atom": 1.17, "mean_states_per_eV_per_atom_in_ranges_from_the_fermi_level": {"−1.5 to 0 eV": 1.29, "−0.3 to 0 eV": 1.32, "0 to 0.3 eV": 1.22, "0 to 1.5 eV": 1.46}, "shares_at_the_fermi_level_percent": {"Sc 3d": 59, "Zr 4d": 27, "the rest": 14}, "states_at_the_fermi_level_per_eV_per_atom_of_its_element": {"Sc 3d": 0.92, "Zr 4d": 1.26}}, "ground_state": {"method": "r²SCAN", "program": "our DFT code", "energy_above_hull_meV_per_atom": 36, "magnetic_order": "ferromagnetic"}, "notes_on_the_results": {"notes": ["Within 1.5 eV of the Fermi level the density of states, per eV and atom and averaged over about 0.1 eV, is highest (2.15) at +1.35 eV. Within 1.5 eV of the Fermi level it is lowest (0.91) at +0.50 eV.", "The remaining notes are on the crystal's structure and ground state.", "Another structure of this formula, one from OQMD in space group Pmmn, lies 7 meV per atom below the crystal."]}, "run_times": {"this_property": ["Our DFT code, r²SCAN single point with density of states (8 atoms, 252 k-points, 1,872-point k-mesh for the density of states, spin-polarised): 13 s on 16 vCPUs (AMD EPYC)."]}}